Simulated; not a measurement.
{"formula": "La6InSn", "space_group": "P4/mmm", "property": "electric field gradients and quadrupole couplings", "method": {"name": "r²SCAN", "program": "dft", "known_error": "In our tests on 74 crystals, none a known magnet or with a U, 83 quadrupole couplings lay typically 10% from the measured ones, but small ones can be far off, and in four salts with nearly degenerate d orbitals Fe's Mössbauer splittings were mostly 1.6 to 3 times too large."}, "notes": ["The gradients are for atoms at rest. Vzz is the tensor's principal value of largest size. A coupling is the size of eQVzz/h, for the isotope's tabulated quadrupole moment Q (Stone, IAEA, INDC(NDS)-0833, 2021). A site's number counts its element's sites in the structure's order.", "Spin–orbit coupling is left out, which can move the gradients at and beside In and Sn. In our tests it moved some heavy elements' by next to nothing, and Bi's in Bi₂Se₃ by over half.", "At La1, La2, La3 and Sn, a coarser mesh of k-points may change the gradient by up to a quarter, or by 0.04 × 10²¹ V/m² where it is small.", "The gradients are those of the magnetic state, whose order, uneven filling of the orbitals or slight distortion can give a site a gradient or an asymmetry that the structure's symmetry forbids. Where it makes a site's atoms differ, the largest is given. An NQR line leaves out the hyperfine field of that order, which would split it."], "caution": "The crystal's structure or ground state is in some doubt; see the notes after the results.", "structure": {"cell": {"a": 5.068, "c": 10.126}, "sites": [["La", "1a", 0, 0, 0], ["La", "1b", 0, 0, 0.5], ["La", "4i", 0, 0.5, 0.2519], ["In", "1c", 0.5, 0.5, 0], ["Sn", "1d", 0.5, 0.5, 0.5]], "relaxed_in": "r²SCAN", "starting_structure": "a calculated one from the Alexandria database"}, "values": {"sites": {"La1": {"Vzz_1e21_V_per_m2": 15.4, "asymmetry": 0.0, "isotope": "139La", "quadrupole_coupling_size_MHz": 76.8, "highest_NQR_line_MHz": 16.5}, "La2": {"Vzz_1e21_V_per_m2": 13.6, "asymmetry": 0.0, "isotope": "139La", "quadrupole_coupling_size_MHz": 67.5, "highest_NQR_line_MHz": 14.5}, "La3": {"Vzz_1e21_V_per_m2": 14.6, "asymmetry": 0.02, "isotope": "139La", "quadrupole_coupling_size_MHz": 72.5, "highest_NQR_line_MHz": 15.5}, "In": {"Vzz_1e21_V_per_m2": -0.38, "asymmetry": 0.0, "Vzz_axis": "along c", "isotope": "115In", "quadrupole_coupling_size_MHz": 7.05, "highest_NQR_line_MHz": 1.18}, "Sn": {"Vzz_1e21_V_per_m2": 0.21, "asymmetry": 0.0}}}, "ground_state": {"method": "r²SCAN", "program": "dft", "energy_above_hull_meV_per_atom": 0, "magnetic_order": "ferromagnetic", "kind_of_order_is_decided_in_this_method": false}, "notes_on_the_results": {"notes": ["By Löwdin's projections, In's p orbital along the axis of Vzz holds 0.82 electrons, and the two across it 0.80 each on average. These counts move charge from anions to cations, so they compare only between sites with like neighbours, and to about 0.03 electron. In our tests an imbalance of under 0.2 electron followed the gradient poorly.", "The remaining notes are on the crystal's structure and ground state.", "The magnetic order is undecided, since the lowest states are too close to rank with confidence. DFT often gives a metal weak moments that the real one lacks, so this one's may not be real."]}, "run_times": {"this_property": ["r²SCAN single point with electric field gradients, 2 runs (8 atoms, spin-polarised): 42 s (810 k-points) and 71 s (1,536 k-points) on 16 vCPUs (AMD EPYC).", "r²SCAN single point (8 atoms, 384 k-points, spin-polarised): 2.1 min on 4 vCPUs (AMD EPYC).", "Together these used 38 vCPU-minutes."]}}